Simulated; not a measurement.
{"formula": "Sc0.75Hf0.25CoGe", "space_group": "Pnma", "property": "random alloy", "of": {"alloy": "Sc1-xHfxCoGe", "x": 0.25}, "method": {"name": "r²SCAN on a special quasirandom cell of 60 atoms, at 0 K and without the entropy of mixing", "program": "The DFT code, and icet 4.0 for the arrangement", "known_error": "We have no test on such alloys, and in our tests on eight alloys of two metals, the mixing energy missed the measured or fitted one by 17 meV per atom on average, and by 48 in Cu–Au."}, "notes": ["In our tests on metals, r²SCAN made strong magnets' moments 14% too large on average, and gave moments to many that have no magnetic order, which can also shift a mixing energy.", "r²SCAN puts the magnetic metals Cr, Fe and Co too low in energy beside many of their compounds, so one that has been made can seem unstable, most of all where that element is among its competing phases. In our tests, the formation energies of CoSb, Co₂P, Zr₂Co, HfCo₂, FeGe, FeSi and Cr₃Si lay about 0.1 to 0.2 eV per atom above measured ones, but those of Pt's alloys with Cr or Fe (CrPt₃, FePt, FePt₃ and Fe₃Pt) lay about as far below."], "caution": "Some of these results are doubtful; see the notes after them.", "values": {"mixing_energy_meV_per_atom": 2.3, "interaction_parameter_eV_per_shared_site": 0.037, "formation_energy_eV_per_atom": -0.669, "net_spin_moment_μB_per_atom": 0.1, "mean_sizes_of_spin_moments_in_atomic_spheres_μB": {"Hf": 0.06, "Sc": 0.05, "Co": 0.94}, "density_g_per_cm3": 7.59, "volume_Å3_per_atom": 15.31, "volume_above_vegards_law_percent": -0.1}, "structure": {"cell": {"a": 6.493, "b": 4.07, "c": 6.952}, "sites": [[{"Sc": 0.75, "Hf": 0.25}, "4c", 0.0097, 0.25, 0.2038], ["Co", "4c", 0.3431, 0.25, 0.9383], ["Ge", "4c", 0.2143, 0.25, 0.6063]], "relaxed_in": "r²SCAN", "starting_structure": "one between the relaxed ScCoGe and HfCoGe, both begun in the structure of ScCoGe, which is a calculated one from the Materials Project"}, "ground_state": {"method": "r²SCAN", "program": "dft", "energy_above_hull_meV_per_atom": 2}, "notes_on_the_results": {"notes": ["Those differ slightly, which adds to the error of any difference between the runs, and can by itself fail a check.", "The mixing energy takes the end members on the cell's own k-points, and would be 2.3 meV per atom with them on their usual meshes. In our tests on small cells of metals, the k-points left errors of up to 4 meV per atom in the mixing energy.", "The cell's spins were started in the ferromagnetic order that was found for HfCoGe. Another cell, which was started in ScCoGe's order, gave a mixing energy of 5.5 meV per atom, at x = 0.25. No other start was tried, so a lower state may exist, and a real alloy's spins may be disordered. The mixing energy is taken from each end member's own lowest state, which for ScCoGe is antiferromagnetic.", "Of its spins, 5 of the 20 on Co ended against the net moment, and 5 of the 20 on Co had turned over.", "The structure is the supercell's average, in ScCoGe's symmetry, and the atoms lie up to 0.07 Å from its sites. A learned potential took the relaxation's first steps, and DFT finished it.", "The formation energy is relative to hcp Hf, hcp Sc (ferromagnetic in r²SCAN, unlike the real metal; the moments lower that metal by about 40 meV per Sc atom), ferromagnetic fcc Co (lower in r²SCAN than its usual form) and diamond Ge."]}, "run_times": {"this_property": ["r²SCAN single point, 4 runs (12 atoms): from 13 s (240 k-points, light settings) to 2.2 min (504 k-points, spin-polarised) on 4 vCPUs, summing to 3.0 min.", "r²SCAN single point, 17 runs (spin-polarised): from 8 s (12 atoms, 252 k-points, light settings) to 47 s (24 atoms, 5×5×5 k-mesh, light settings) on 16 vCPUs, summing to 6.9 min.", "r²SCAN relaxation (12 atoms, 224 k-points, spin-polarised, 6 steps): 55 s on 4 vCPUs (Intel Xeon 6975P-C).", "r²SCAN relaxation (12 atoms, 224 k-points, spin-polarised, 6 steps): 6 s on one H100 GPU.", "r²SCAN relaxation, 3 runs (spin-polarised, 6 steps): from 25 s (12 atoms, 224 k-points) to 46 s (24 atoms, 120 k-points) on 16 vCPUs (AMD EPYC), summing to 99 s.", "r²SCAN single point, 4 runs (spin-polarised, light settings): from 39 s (24 atoms, 126 k-points) to 2.2 min (12 atoms, 240 k-points) on 16 vCPUs (AMD EPYC), summing to 4.7 min.", "r²SCAN single point with band energies, 2 runs (24 atoms, 240 k-points, spin-polarised): 84 s (bands at 66 k-points) and 2.3 min (bands at 198 k-points) on 16 vCPUs (AMD EPYC).", "The learned potential PET-OMat, first guess at the structure, which DFT may not use (12 atoms): 7 s on 4 vCPUs (Intel Xeon).", "r²SCAN single point, 2 runs (12 atoms): 27 s (240 k-points, light settings) and 29 s (54 k-points, spin-polarised) on 4 vCPUs (Intel Xeon).", "r²SCAN single point, 24 runs (spin-polarised): from 8 s (12 atoms, 270 k-points, light settings) to 7.0 min (60 atoms, 120 k-points) on 16 vCPUs, summing to 35 min.", "r²SCAN relaxation, 4 runs (spin-polarised): from 26 s (12 atoms, 224 k-points, 7 steps) to 45 min (60 atoms, 48 k-points, 5 steps) on 16 vCPUs, summing to 51 min.", "r²SCAN single point with band energies (12 atoms, 540 k-points, bands at 224 k-points, spin-polarised): 29 s on 16 vCPUs (AMD EPYC).", "The learned potential PET-OMat, relaxations of the shaken end members, with the choice of their supercell, 2 runs: 24 s (48 atoms) and 25 s (60 atoms) on 4 vCPUs (Intel Xeon).", "icet and the learned potential PET-OMat, search for a special quasirandom structure, and its relaxation to start DFT from, 2 runs: 27 s (60 atoms) and 30 s (48 atoms) on 4 vCPUs (Intel Xeon).", "Together these used 28 vCPU-hours and 6 s of an H100.", "Its runs, timed or not, include those on its pure end members."]}}